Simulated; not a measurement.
{"series": "dissociative adsorption, as the crystal changes (reaction: H₂S(g) → SH* + H*; face: (110); cover of the other sites: none; site: two bonded surface atoms)", "what_changes": "the crystal", "about": "These values are gathered from the members' own records, and the series may have further members that aren't given here. A pair of members is compared in the methods that have both. The methods disagree on it if two put it in opposite orders, each by more than any stated margin, and it's otherwise too close to tell if one is within that margin. Signs are counted likewise. A percentage is null where the mean size is within the margin. Agreement between methods doesn't show that they're right.", "quantities": [{"quantity": "the barrier from the lowest earlier minimum on the surface to the saddle, in eV", "methods_and_checks": ["Plane-wave PAW DFT on slabs in the DFT code, with no zero-point terms. A learned potential proposed the structures, r²SCAN+rVV10 converged them, and any other method is a single point on those. This sort of step missed our check against measurements. Against 3 measured activation energies of hydrides' and HCl's sticking on Si(001) and Ge(001), with zero-point terms added and the lowest of our mechanisms for each, r²SCAN+rVV10 was off by 0.33 eV on average (98% of their mean size), and too low in each. On the same structures the error was 0.26 eV (77%) in HSE06-D3(BJ), 0.21 eV (62%) in rev-vdW-DF2, 0.19 eV (57%) in RPBE. An apparent activation energy of sticking is only a rough measure of the saddle's energy from the gas. RPBE has no dispersion term, so can put a state that dispersion binds, as it does a large adsorbed molecule, far too high. The methods' agreement is therefore also counted without it."], "members": [{"member": "AlSb, at two bonded surface atoms (bare Al and bare Sb)", "r²SCAN+rVV10": 0.86, "HSE06-D3(BJ)": 0.97, "rev-vdW-DF2": 0.8, "RPBE": 0.76, "ωB97M-V": 1.12}, {"member": "GaAs, at two bonded surface atoms (bare Ga and bare As)", "r²SCAN+rVV10": 0.98, "HSE06-D3(BJ)": 1.05, "rev-vdW-DF2": 0.98, "RPBE": 0.95, "ωB97M-V": 1.18}, {"member": "GaSb, at two bonded surface atoms (bare Ga and bare Sb)", "r²SCAN+rVV10": 1.05, "HSE06-D3(BJ)": 1.13, "rev-vdW-DF2": 1.04, "RPBE": 1.04, "ωB97M-V": 1.28}, {"member": "InAs, at two bonded surface atoms (bare In and bare As)", "r²SCAN+rVV10": 0.98, "HSE06-D3(BJ)": 1.05, "rev-vdW-DF2": 0.98, "RPBE": 0.95, "ωB97M-V": 1.19}, {"member": "InSb, at two bonded surface atoms (bare In and bare Sb)", "r²SCAN+rVV10": 1.07, "HSE06-D3(BJ)": 1.17, "rev-vdW-DF2": 0.99, "RPBE": 0.96, "ωB97M-V": 1.33}], "agreement": {"margin": 0.03, "all methods but RPBE": {"on_each_member's_sign": {"agree": 5, "disagree": 0}, "on_each_pair's_order": {"agree": 6, "disagree": 1, "too_close_to_tell": 3}}, "all methods": {"on_each_member's_sign": {"agree": 5, "disagree": 0}, "on_each_pair's_order": {"agree": 6, "disagree": 1, "too_close_to_tell": 3}}, "HSE06-D3(BJ) against r²SCAN+rVV10": {"on_each_member's_sign": {"agree": 5, "disagree": 0}, "on_each_pair's_order": {"agree": 8, "disagree": 0, "too_close_to_tell": 2}, "mean_difference": 0.086, "mean_absolute_difference_as_percent_of_the_mean_size": 8.7, "mean_absolute_difference_in_changes_between_members_as_percent_of_their_mean_size": 22.4}, "rev-vdW-DF2 against r²SCAN+rVV10": {"on_each_member's_sign": {"agree": 5, "disagree": 0}, "on_each_pair's_order": {"agree": 6, "disagree": 0, "too_close_to_tell": 4}, "mean_difference": -0.03, "mean_absolute_difference_as_percent_of_the_mean_size": 3.0, "mean_absolute_difference_in_changes_between_members_as_percent_of_their_mean_size": 44.9}, "ωB97M-V against r²SCAN+rVV10": {"on_each_member's_sign": {"agree": 5, "disagree": 0}, "on_each_pair's_order": {"agree": 8, "disagree": 0, "too_close_to_tell": 2}, "mean_difference": 0.232, "mean_absolute_difference_as_percent_of_the_mean_size": 23.5, "mean_absolute_difference_in_changes_between_members_as_percent_of_their_mean_size": 34.7}, "RPBE against r²SCAN+rVV10": {"on_each_member's_sign": {"agree": 5, "disagree": 0}, "on_each_pair's_order": {"agree": 6, "disagree": 0, "too_close_to_tell": 4}, "mean_difference": -0.056, "mean_absolute_difference_as_percent_of_the_mean_size": 5.7, "mean_absolute_difference_in_changes_between_members_as_percent_of_their_mean_size": 55.1}}}, {"quantity": "the largest rise on the whole way from the reactants to the products, any desorption included, in eV", "methods_and_checks": ["Plane-wave PAW DFT on slabs in the DFT code, with no zero-point terms. A learned potential proposed the structures, r²SCAN+rVV10 converged them, and any other method is a single point on those. This sort of step missed our check against measurements. Against 3 measured activation energies of hydrides' and HCl's sticking on Si(001) and Ge(001), with zero-point terms added and the lowest of our mechanisms for each, r²SCAN+rVV10 was off by 0.33 eV on average (98% of their mean size), and too low in each. On the same structures the error was 0.26 eV (77%) in HSE06-D3(BJ), 0.21 eV (62%) in rev-vdW-DF2, 0.19 eV (57%) in RPBE. An apparent activation energy of sticking is only a rough measure of the saddle's energy from the gas. RPBE has no dispersion term, so can put a state that dispersion binds, as it does a large adsorbed molecule, far too high. The methods' agreement is therefore also counted without it."], "members": [{"member": "AlSb, at two bonded surface atoms (bare Al and bare Sb)", "r²SCAN+rVV10": 0.86, "HSE06-D3(BJ)": 0.97, "rev-vdW-DF2": 0.8, "RPBE": 0.76, "ωB97M-V": 1.12}, {"member": "GaAs, at two bonded surface atoms (bare Ga and bare As)", "r²SCAN+rVV10": 0.98, "HSE06-D3(BJ)": 1.05, "rev-vdW-DF2": 0.98, "RPBE": 0.95, "ωB97M-V": 1.18}, {"member": "GaSb, at two bonded surface atoms (bare Ga and bare Sb)", "r²SCAN+rVV10": 1.05, "HSE06-D3(BJ)": 1.13, "rev-vdW-DF2": 1.04, "RPBE": 1.04, "ωB97M-V": 1.28}, {"member": "InAs, at two bonded surface atoms (bare In and bare As)", "r²SCAN+rVV10": 0.98, "HSE06-D3(BJ)": 1.05, "rev-vdW-DF2": 0.98, "RPBE": 0.95, "ωB97M-V": 1.19}, {"member": "InSb, at two bonded surface atoms (bare In and bare Sb)", "r²SCAN+rVV10": 1.07, "HSE06-D3(BJ)": 1.17, "rev-vdW-DF2": 0.99, "RPBE": 0.96, "ωB97M-V": 1.33}], "agreement": {"margin": 0.03, "all methods but RPBE": {"on_each_member's_sign": {"agree": 5, "disagree": 0}, "on_each_pair's_order": {"agree": 6, "disagree": 1, "too_close_to_tell": 3}}, "all methods": {"on_each_member's_sign": {"agree": 5, "disagree": 0}, "on_each_pair's_order": {"agree": 6, "disagree": 1, "too_close_to_tell": 3}}, "HSE06-D3(BJ) against r²SCAN+rVV10": {"on_each_member's_sign": {"agree": 5, "disagree": 0}, "on_each_pair's_order": {"agree": 8, "disagree": 0, "too_close_to_tell": 2}, "mean_difference": 0.086, "mean_absolute_difference_as_percent_of_the_mean_size": 8.7, "mean_absolute_difference_in_changes_between_members_as_percent_of_their_mean_size": 22.4}, "rev-vdW-DF2 against r²SCAN+rVV10": {"on_each_member's_sign": {"agree": 5, "disagree": 0}, "on_each_pair's_order": {"agree": 6, "disagree": 0, "too_close_to_tell": 4}, "mean_difference": -0.03, "mean_absolute_difference_as_percent_of_the_mean_size": 3.0, "mean_absolute_difference_in_changes_between_members_as_percent_of_their_mean_size": 44.9}, "ωB97M-V against r²SCAN+rVV10": {"on_each_member's_sign": {"agree": 5, "disagree": 0}, "on_each_pair's_order": {"agree": 8, "disagree": 0, "too_close_to_tell": 2}, "mean_difference": 0.232, "mean_absolute_difference_as_percent_of_the_mean_size": 23.5, "mean_absolute_difference_in_changes_between_members_as_percent_of_their_mean_size": 34.7}, "RPBE against r²SCAN+rVV10": {"on_each_member's_sign": {"agree": 5, "disagree": 0}, "on_each_pair's_order": {"agree": 6, "disagree": 0, "too_close_to_tell": 4}, "mean_difference": -0.056, "mean_absolute_difference_as_percent_of_the_mean_size": 5.7, "mean_absolute_difference_in_changes_between_members_as_percent_of_their_mean_size": 55.1}}}, {"quantity": "the saddle's energy from the gas, in eV", "methods_and_checks": ["Plane-wave PAW DFT on slabs in the DFT code, with no zero-point terms. A learned potential proposed the structures, r²SCAN+rVV10 converged them, and any other method is a single point on those. This sort of step missed our check against measurements. Against 3 measured activation energies of hydrides' and HCl's sticking on Si(001) and Ge(001), with zero-point terms added and the lowest of our mechanisms for each, r²SCAN+rVV10 was off by 0.33 eV on average (98% of their mean size), and too low in each. On the same structures the error was 0.26 eV (77%) in HSE06-D3(BJ), 0.21 eV (62%) in rev-vdW-DF2, 0.19 eV (57%) in RPBE. An apparent activation energy of sticking is only a rough measure of the saddle's energy from the gas. RPBE has no dispersion term, so can put a state that dispersion binds, as it does a large adsorbed molecule, far too high. The methods' agreement is therefore also counted without it."], "members": [{"member": "AlSb, at two bonded surface atoms (bare Al and bare Sb)", "r²SCAN+rVV10": -0.13, "HSE06-D3(BJ)": -0.14, "rev-vdW-DF2": -0.09, "RPBE": 0.32, "ωB97M-V": 0.19}, {"member": "GaAs, at two bonded surface atoms (bare Ga and bare As)", "r²SCAN+rVV10": 0.12, "HSE06-D3(BJ)": 0.09, "rev-vdW-DF2": 0.24, "RPBE": 0.71, "ωB97M-V": 0.42}, {"member": "GaSb, at two bonded surface atoms (bare Ga and bare Sb)", "r²SCAN+rVV10": 0.28, "HSE06-D3(BJ)": 0.24, "rev-vdW-DF2": 0.38, "RPBE": 0.83, "ωB97M-V": 0.56}, {"member": "InAs, at two bonded surface atoms (bare In and bare As)", "r²SCAN+rVV10": 0.18, "HSE06-D3(BJ)": 0.18, "rev-vdW-DF2": 0.29, "RPBE": 0.7, "ωB97M-V": 0.47}, {"member": "InSb, at two bonded surface atoms (bare In and bare Sb)", "r²SCAN+rVV10": 0.36, "HSE06-D3(BJ)": 0.38, "rev-vdW-DF2": 0.38, "RPBE": 0.76, "ωB97M-V": 0.66}], "agreement": {"margin": 0.03, "all methods but RPBE": {"on_each_member's_sign": {"agree": 4, "disagree": 1}, "on_each_pair's_order": {"agree": 9, "disagree": 0, "too_close_to_tell": 1}}, "all methods": {"on_each_member's_sign": {"agree": 4, "disagree": 1}, "on_each_pair's_order": {"agree": 8, "disagree": 1, "too_close_to_tell": 1}}, "HSE06-D3(BJ) against r²SCAN+rVV10": {"on_each_member's_sign": {"agree": 5, "disagree": 0}, "on_each_pair's_order": {"agree": 10, "disagree": 0}, "mean_difference": -0.012, "mean_absolute_difference_as_percent_of_the_mean_size": 9.3, "mean_absolute_difference_in_changes_between_members_as_percent_of_their_mean_size": 13.2}, "rev-vdW-DF2 against r²SCAN+rVV10": {"on_each_member's_sign": {"agree": 5, "disagree": 0}, "on_each_pair's_order": {"agree": 9, "disagree": 0, "too_close_to_tell": 1}, "mean_difference": 0.078, "mean_absolute_difference_as_percent_of_the_mean_size": 36.4, "mean_absolute_difference_in_changes_between_members_as_percent_of_their_mean_size": 23.7}, "ωB97M-V against r²SCAN+rVV10": {"on_each_member's_sign": {"agree": 4, "disagree": 1}, "on_each_pair's_order": {"agree": 10, "disagree": 0}, "mean_difference": 0.298, "mean_absolute_difference_as_percent_of_the_mean_size": 139.3, "mean_absolute_difference_in_changes_between_members_as_percent_of_their_mean_size": 7.9}, "RPBE against r²SCAN+rVV10": {"on_each_member's_sign": {"agree": 4, "disagree": 1}, "on_each_pair's_order": {"agree": 8, "disagree": 1, "too_close_to_tell": 1}, "mean_difference": 0.502, "mean_absolute_difference_as_percent_of_the_mean_size": 234.6, "mean_absolute_difference_in_changes_between_members_as_percent_of_their_mean_size": 42.1}}}, {"quantity": "the adsorption energy, in eV", "methods_and_checks": ["Plane-wave PAW DFT on slabs in the DFT code, with no zero-point terms. A learned potential proposed the structures, r²SCAN+rVV10 converged them, and any other method is a single point on those. This sort of step missed our check against measurements. Against 3 measured activation energies of hydrides' and HCl's sticking on Si(001) and Ge(001), with zero-point terms added and the lowest of our mechanisms for each, r²SCAN+rVV10 was off by 0.33 eV on average (98% of their mean size), and too low in each. On the same structures the error was 0.26 eV (77%) in HSE06-D3(BJ), 0.21 eV (62%) in rev-vdW-DF2, 0.19 eV (57%) in RPBE. An apparent activation energy of sticking is only a rough measure of the saddle's energy from the gas. RPBE has no dispersion term, so can put a state that dispersion binds, as it does a large adsorbed molecule, far too high. The methods' agreement is therefore also counted without it."], "members": [{"member": "AlSb, at two bonded surface atoms (bare Al and bare Sb)", "r²SCAN+rVV10": -0.99, "HSE06-D3(BJ)": -1.1, "rev-vdW-DF2": -0.89, "RPBE": -0.45, "ωB97M-V": -0.93}, {"member": "GaAs, at two bonded surface atoms (bare Ga and bare As)", "r²SCAN+rVV10": -0.86, "HSE06-D3(BJ)": -0.96, "rev-vdW-DF2": -0.74, "RPBE": -0.24, "ωB97M-V": -0.76}, {"member": "GaSb, at two bonded surface atoms (bare Ga and bare Sb)", "r²SCAN+rVV10": -0.78, "HSE06-D3(BJ)": -0.89, "rev-vdW-DF2": -0.66, "RPBE": -0.2, "ωB97M-V": -0.72}, {"member": "InAs, at two bonded surface atoms (bare In and bare As)", "r²SCAN+rVV10": -0.79, "HSE06-D3(BJ)": -0.88, "rev-vdW-DF2": -0.69, "RPBE": -0.25, "ωB97M-V": -0.72}, {"member": "InSb, at two bonded surface atoms (bare In and bare Sb)", "r²SCAN+rVV10": -0.7, "HSE06-D3(BJ)": -0.8, "rev-vdW-DF2": -0.61, "RPBE": -0.2, "ωB97M-V": -0.67}], "agreement": {"margin": 0.03, "all methods but RPBE": {"on_each_member's_sign": {"agree": 5, "disagree": 0}, "on_each_pair's_order": {"agree": 9, "disagree": 0, "too_close_to_tell": 1}}, "all methods": {"on_each_member's_sign": {"agree": 5, "disagree": 0}, "on_each_pair's_order": {"agree": 7, "disagree": 0, "too_close_to_tell": 3}}, "HSE06-D3(BJ) against r²SCAN+rVV10": {"on_each_member's_sign": {"agree": 5, "disagree": 0}, "on_each_pair's_order": {"agree": 9, "disagree": 0, "too_close_to_tell": 1}, "mean_difference": -0.102, "mean_absolute_difference_as_percent_of_the_mean_size": 12.4, "mean_absolute_difference_in_changes_between_members_as_percent_of_their_mean_size": 7.6}, "rev-vdW-DF2 against r²SCAN+rVV10": {"on_each_member's_sign": {"agree": 5, "disagree": 0}, "on_each_pair's_order": {"agree": 9, "disagree": 0, "too_close_to_tell": 1}, "mean_difference": 0.106, "mean_absolute_difference_as_percent_of_the_mean_size": 12.9, "mean_absolute_difference_in_changes_between_members_as_percent_of_their_mean_size": 12.1}, "ωB97M-V against r²SCAN+rVV10": {"on_each_member's_sign": {"agree": 5, "disagree": 0}, "on_each_pair's_order": {"agree": 9, "disagree": 0, "too_close_to_tell": 1}, "mean_difference": 0.064, "mean_absolute_difference_as_percent_of_the_mean_size": 7.8, "mean_absolute_difference_in_changes_between_members_as_percent_of_their_mean_size": 22.7}, "RPBE against r²SCAN+rVV10": {"on_each_member's_sign": {"agree": 5, "disagree": 0}, "on_each_pair's_order": {"agree": 7, "disagree": 0, "too_close_to_tell": 3}, "mean_difference": 0.556, "mean_absolute_difference_as_percent_of_the_mean_size": 67.5, "mean_absolute_difference_in_changes_between_members_as_percent_of_their_mean_size": 42.4}}}, {"quantity": "the reaction energy, in eV", "methods_and_checks": ["Plane-wave PAW DFT on slabs in the DFT code, with no zero-point terms. A learned potential proposed the structures, r²SCAN+rVV10 converged them, and any other method is a single point on those. This sort of step missed our check against measurements. Against 3 measured activation energies of hydrides' and HCl's sticking on Si(001) and Ge(001), with zero-point terms added and the lowest of our mechanisms for each, r²SCAN+rVV10 was off by 0.33 eV on average (98% of their mean size), and too low in each. On the same structures the error was 0.26 eV (77%) in HSE06-D3(BJ), 0.21 eV (62%) in rev-vdW-DF2, 0.19 eV (57%) in RPBE. An apparent activation energy of sticking is only a rough measure of the saddle's energy from the gas. RPBE has no dispersion term, so can put a state that dispersion binds, as it does a large adsorbed molecule, far too high. The methods' agreement is therefore also counted without it."], "members": [{"member": "AlSb, at two bonded surface atoms (bare Al and bare Sb)", "r²SCAN+rVV10": -1.14, "HSE06-D3(BJ)": -1.24, "rev-vdW-DF2": -1.01, "RPBE": -0.61, "ωB97M-V": -1.17}, {"member": "GaAs, at two bonded surface atoms (bare Ga and bare As)", "r²SCAN+rVV10": -0.95, "HSE06-D3(BJ)": -1.05, "rev-vdW-DF2": -0.77, "RPBE": -0.32, "ωB97M-V": -0.94}, {"member": "GaSb, at two bonded surface atoms (bare Ga and bare Sb)", "r²SCAN+rVV10": -0.77, "HSE06-D3(BJ)": -0.88, "rev-vdW-DF2": -0.61, "RPBE": -0.2, "ωB97M-V": -0.79}, {"member": "InAs, at two bonded surface atoms (bare In and bare As)", "r²SCAN+rVV10": -0.83, "HSE06-D3(BJ)": -0.92, "rev-vdW-DF2": -0.68, "RPBE": -0.29, "ωB97M-V": -0.85}, {"member": "InSb, at two bonded surface atoms (bare In and bare Sb)", "r²SCAN+rVV10": -0.58, "HSE06-D3(BJ)": -0.69, "rev-vdW-DF2": -0.46, "RPBE": -0.09, "ωB97M-V": -0.63}], "agreement": {"margin": 0.03, "all methods but RPBE": {"on_each_member's_sign": {"agree": 5, "disagree": 0}, "on_each_pair's_order": {"agree": 10, "disagree": 0}}, "all methods": {"on_each_member's_sign": {"agree": 5, "disagree": 0}, "on_each_pair's_order": {"agree": 9, "disagree": 0, "too_close_to_tell": 1}}, "HSE06-D3(BJ) against r²SCAN+rVV10": {"on_each_member's_sign": {"agree": 5, "disagree": 0}, "on_each_pair's_order": {"agree": 10, "disagree": 0}, "mean_difference": -0.102, "mean_absolute_difference_as_percent_of_the_mean_size": 11.9, "mean_absolute_difference_in_changes_between_members_as_percent_of_their_mean_size": 3.8}, "rev-vdW-DF2 against r²SCAN+rVV10": {"on_each_member's_sign": {"agree": 5, "disagree": 0}, "on_each_pair's_order": {"agree": 10, "disagree": 0}, "mean_difference": 0.148, "mean_absolute_difference_as_percent_of_the_mean_size": 17.3, "mean_absolute_difference_in_changes_between_members_as_percent_of_their_mean_size": 11.5}, "ωB97M-V against r²SCAN+rVV10": {"on_each_member's_sign": {"agree": 5, "disagree": 0}, "on_each_pair's_order": {"agree": 10, "disagree": 0}, "mean_difference": -0.022, "mean_absolute_difference_as_percent_of_the_mean_size": 3.0, "mean_absolute_difference_in_changes_between_members_as_percent_of_their_mean_size": 10.0}, "RPBE against r²SCAN+rVV10": {"on_each_member's_sign": {"agree": 5, "disagree": 0}, "on_each_pair's_order": {"agree": 9, "disagree": 0, "too_close_to_tell": 1}, "mean_difference": 0.552, "mean_absolute_difference_as_percent_of_the_mean_size": 64.6, "mean_absolute_difference_in_changes_between_members_as_percent_of_their_mean_size": 24.6}}}]}